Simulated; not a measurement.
{"property": "binding energies and charge levels of a defect pair", "host": "silicon", "formula": "Si", "space_group": "Fd-3m", "defect": "Zn on a site of Si next to Zn on a site of Si", "symbol": "Zn_Si–Zn_Si", "method": "The defects' values and the gaps are calculated by DFT, and not measured. The main ones are the hybrid HSE06's, with r²SCAN's beside them where those were obtained. The program is the DFT code (and for some runs version 0.2.0), a plane-wave PAW code, at 420 eV, with one mean-value k-point in each supercell. In every functional the cell is held at r²SCAN's lattice, and the host's sites and the distances between them are r²SCAN's. At each charge r²SCAN relaxed many starts in the small cell (sites, bonds made or broken, spins and random moves), and the best of those in the main cell. HSE06 then relaxed the best few at the charges that might be stable, with further starts where a carrier might settle on one atom. In the main cell the lowest states' energies add r²SCAN's change from that k-point to a 2×2×2 mesh. Charged cells have Kumagai and Oba's correction (Phys. Rev. B 89, 195205), by our own code, with the static permittivity. Band edges are the perfect crystal's in the same functional, a hybrid's from a coarse mesh plus r²SCAN's change to a fine one, and they aren't shifted to the measured gap. As a check of the size, r²SCAN's lowest structures were relaxed again in the large cell. There is no spin–orbit coupling, dispersion term or vibrational energy. Each run's spin is collinear and fixed. Open shells with no net spin were tried only on dangling bonds in a covalent crystal, or where some moments had turned over by themselves. Holes on separate anions were mostly tried only with parallel spins, so their net spin is undecided.", "known_error": "Against 60 measured levels of pairs, most of them in Si and none a deep one in an oxide, this method's HSE06 missed by 0.09 eV on average and by at most 0.42, so close levels or spins may be in the wrong order, and 14 of the 60 came out metastable or at or beyond a band's edge. Against 18 measured binding energies HSE06 missed by 0.21 eV on average and by at most 0.74, nearly always binding too strongly. Other functionals' values weren't checked against measurements. Levels in wide-gap oxides and nitrides are probably less sure, since they move with the share of exact exchange. The large cell moved about 95% of r²SCAN's levels and bindings by 0.09 eV or less, though it tends to move a layered host's further. Searching 61 defects again, with three times the random moves, found a lower state in HSE06 for 5 of them, by 0.2 to 0.5 eV, and at 7 of 183 stable charges.", "definitions": "The two parts are nearest neighbours of their kinds of site, and an interstitial lies beside its partner or on an atom beside it. A binding energy is the separate parts' energy less the pair's, so it's positive where they attract. At a fixed charge the parts share it in the cheapest way that their counted states allow, which may leave a hole (h⁺) or an electron (e⁻) to the crystal. At a given Fermi level each has its own stable charge, and electrons come and go at that level. A neutral defect is the lowest of its neutral state and its charged ones with their carriers given to the crystal, at the band's edge or self-trapped. Each charge has the lowest sites, shape and spin that were found for it, so a level may join states on unlike sites. Levels are thermodynamic. Stable charges, structures and unlabelled values are HSE06's. A level at or just beyond an edge is of a localised state, and may lie inside the real gap, above all where HSE06's is too narrow. Another functional's values are for the same charges, from its own valence band, and may lie outside its own gap. They're left out where no such state was obtained in it, or its lowest isn't counted. A state isn't counted if a carrier has over 30% of its weight spread on the far half of the atoms, so shallow, hydrogen-like levels are missing, and such a donor or acceptor shows as charged across the gap. Nor is one in which the host breaks down at an extreme charge, by joining its anions with more holes than the parts bring or by further atoms leaving their sites, though most that have a milder charge's shape do count, as do most pairs with v_O at +2. Such states weren't searched in full. A state's energy is its cell's less the perfect cell's, with its electrons exchanged at the valence band's top and no reservoir for its atoms. Its nearest atoms are in Å from its middle. An atom's moment is the spin in its share of the cell, which can be a neighbour's dangling bond's. A small v is a vacancy.", "notes_with_values_in_HSE06_unless_they_name_another_method": ["Some of these results are doubtful; see the notes after them."], "band_gap_eV": {"HSE06": 1.14, "r2SCAN": 0.77}, "binding_energies": {"at_fixed_charge": [{"reaction": "Zn_Si(0) + Zn_Si(+1) → Zn_Si–Zn_Si(+1)", "binding_eV": {"HSE06": 1.66}}, {"reaction": "Zn_Si(0) + Zn_Si(0) → Zn_Si–Zn_Si(0)", "binding_eV": {"HSE06": 1.65, "r2SCAN": 1.42, "r2SCAN_in_the_large_cell": 1.38}}, {"reaction": "Zn_Si(-1) + Zn_Si(0) → Zn_Si–Zn_Si(-1)", "binding_eV": {"HSE06": 1.68, "r2SCAN": 1.4, "r2SCAN_in_the_large_cell": 1.36}}, {"reaction": "Zn_Si(-1) + Zn_Si(-1) → Zn_Si–Zn_Si(-2)", "binding_eV": {"HSE06": 1.41, "r2SCAN": 1.11, "r2SCAN_in_the_large_cell": 1.1}}], "by_fermi_level_in_HSE06": [{"fermi_level": "the valence band's top", "reaction": "Zn_Si(0) + Zn_Si(0) → Zn_Si–Zn_Si(+1) + e⁻", "binding_eV": {"HSE06": 1.67}}, {"fermi_level": "mid-gap", "reaction": "Zn_Si(-1) + Zn_Si(-1) → Zn_Si–Zn_Si(-1) + e⁻", "binding_eV": {"HSE06": 1.42}}, {"fermi_level": "the conduction band's bottom", "reaction": "Zn_Si(-2) + Zn_Si(-2) → Zn_Si–Zn_Si(-2) + 2 e⁻", "binding_eV": {"HSE06": 0.37}}], "between_neutral_defects_in_HSE06": {"binding_eV": {"HSE06": 1.65}, "with_their_carriers_in_the_crystal": []}}, "stable_charges_in_HSE06": [1, 0, -1, -2], "charge_transition_levels": [{"transition": "(+1/0)", "above_valence_band_eV": {"HSE06": 0.02}, "below_conduction_band_in_HSE06_eV": 1.12}, {"transition": "(0/-1)", "above_valence_band_eV": {"HSE06": 0.29, "r2SCAN": 0.2, "r2SCAN_in_the_large_cell": 0.21}, "below_conduction_band_in_HSE06_eV": 0.86}, {"transition": "(-1/-2)", "above_valence_band_eV": {"HSE06": 0.59, "r2SCAN": 0.47, "r2SCAN_in_the_large_cell": 0.46}, "below_conduction_band_in_HSE06_eV": 0.56}], "parts_alone": {"Zn_Si": {"stable_charges_in_HSE06": [0, -1, -2], "charge_transition_levels": [{"transition": "(0/-1)", "above_valence_band_eV": {"HSE06": 0.32, "r2SCAN": 0.18, "r2SCAN_in_the_large_cell": 0.2}, "below_conduction_band_in_HSE06_eV": 0.83}, {"transition": "(-1/-2)", "above_valence_band_eV": {"HSE06": 0.63, "r2SCAN": 0.45, "r2SCAN_in_the_large_cell": 0.46}, "below_conduction_band_in_HSE06_eV": 0.52}], "levels_at_or_just_beyond_an_edge_in_HSE06": [{"transition": "(+1/0)", "above_valence_band_eV": {"HSE06": 0.01, "r2SCAN": -0.06, "r2SCAN_in_the_large_cell": -0.04}, "below_conduction_band_in_HSE06_eV": 1.14}]}}, "states": [{"method": "HSE06, with r²SCAN's change to the finer mesh in its energy", "charge": 2, "stable_for_fermi_levels_eV": null, "net_spin_μB": 0, "structure": "One Zn lies on a 4-fold site of Si, with 3 Si at 2.42 to 2.44 Å and 1 Zn at 2.71 Å. One Zn lies on a 4-fold site of Si, with 3 Si at 2.42 to 2.44 Å and 1 Zn at 2.71 Å. Those two atoms are 2.71 Å apart.", "energy_eV": {"HSE06": -5361.824}, "of_which_Kumagai_Oba_correction_eV": 0.287}, {"method": "HSE06, with r²SCAN's change to the finer mesh in its energy", "charge": 1, "stable_for_fermi_levels_eV": [0.0, 0.02], "net_spin_μB": 1, "structure": "One Zn lies on a 4-fold site of Si, with 3 Si at 2.38 to 2.41 Å and 1 Zn at 2.75 Å. One Zn lies on a 4-fold site of Si, with 3 Si at 2.38 to 2.41 Å and 1 Zn at 2.75 Å. Those two atoms are 2.75 Å apart. Its largest moments, in μB, are 0.14 on Si and 0.14 on Si.", "energy_eV": {"HSE06": -5362.084}, "of_which_Kumagai_Oba_correction_eV": 0.063, "nearest_atoms": ["Zn 0.81 0.81 0.77", "Zn -0.81 -0.81 -0.77", "Si -2.07 -2.07 0.79", "Si 2.07 2.07 -0.80", "Si 2.06 -0.79 2.08", "Si -2.06 0.79 -2.08", "Si -0.79 2.06 2.08", "Si 0.79 -2.06 -2.08"]}, {"method": "HSE06, with r²SCAN's change to the finer mesh in its energy", "charge": 0, "stable_for_fermi_levels_eV": [0.02, 0.29], "net_spin_μB": 2, "structure": "One Zn lies on a 4-fold site of Si, with 3 Si at 2.38 to 2.40 Å and 1 Zn at 2.78 Å. One Zn lies on a 4-fold site of Si, with 3 Si at 2.38 to 2.39 Å and 1 Zn at 2.78 Å. Those two atoms are 2.78 Å apart. Its largest moments, in μB, are 0.15 on Si, 0.15 on Si, 0.13 on Zn, 0.13 on Zn, 0.13 on Si and 0.13 on Si.", "energy_eV": {"HSE06": -5362.06}, "of_which_Kumagai_Oba_correction_eV": 0, "nearest_atoms": ["Zn 0.80 0.80 0.81", "Zn -0.80 -0.80 -0.81", "Si -0.79 2.07 2.06", "Si 0.79 -2.07 -2.06", "Si 2.07 -0.79 2.06", "Si -2.07 0.79 -2.06", "Si -2.06 -2.06 0.79", "Si 2.06 2.06 -0.79"], "next_state_found": {"method": "HSE06, with r²SCAN's change to the finer mesh in its energy", "higher_by_eV": {"HSE06": 0.01}, "net_spin_μB": 0, "structure": "One Zn lies on a 4-fold site of Si, with 3 Si at 2.32 to 2.41 Å and 1 Zn at 2.85 Å. One Zn lies on a 4-fold site of Si, with 3 Si at 2.32 to 2.40 Å and 1 Zn at 2.85 Å. Those two atoms are 2.85 Å apart."}}, {"method": "HSE06, with r²SCAN's change to the finer mesh in its energy", "charge": -1, "stable_for_fermi_levels_eV": [0.29, 0.59], "net_spin_μB": 1, "structure": "One Zn lies on a 4-fold site of Si, with 3 Si at 2.33 to 2.38 Å and 1 Zn at 2.87 Å. One Zn lies on a 4-fold site of Si, with 3 Si at 2.33 to 2.38 Å and 1 Zn at 2.87 Å. Those two atoms are 2.87 Å apart. Its largest moments, in μB, are 0.10 on Si, 0.10 on Si, 0.10 on Si and 0.10 on Si.", "energy_eV": {"HSE06": -5361.773}, "of_which_Kumagai_Oba_correction_eV": 0.107, "nearest_atoms": ["Zn -0.85 0.79 0.85", "Zn 0.85 -0.79 -0.85", "Si 2.05 0.79 -2.05", "Si -2.06 -0.78 2.06", "Si 2.02 -2.06 0.78", "Si -0.78 -2.06 -2.02", "Si -2.03 2.07 -0.78", "Si 0.78 2.07 2.03"]}, {"method": "HSE06, with r²SCAN's change to the finer mesh in its energy", "charge": -2, "stable_for_fermi_levels_eV": [0.59, 1.14], "net_spin_μB": 0, "structure": "One Zn lies on a 4-fold site of Si, with 3 Si at 2.34 Å and 1 Zn at 2.92 Å. One Zn lies on a 4-fold site of Si, with 3 Si at 2.34 Å and 1 Zn at 2.92 Å. Those two atoms are 2.92 Å apart.", "energy_eV": {"HSE06": -5361.188}, "of_which_Kumagai_Oba_correction_eV": 0.397, "nearest_atoms": ["Zn -0.84 0.84 0.84", "Zn 0.84 -0.84 -0.84", "Si 2.04 0.77 -2.04", "Si -0.78 -2.03 -2.03", "Si 2.04 -2.03 0.78", "Si 0.78 2.03 2.04", "Si -2.04 2.03 -0.78", "Si -2.04 -0.77 2.04"]}], "search": {"charges_tried": [-6, -5, -4, -3, -2, -1, 0, 1, 2, 3, 4], "r2SCAN_relaxations_in_the_small_cell": 352, "r2SCAN_relaxations_in_the_main_cell": 19, "HSE06_relaxations": 7}, "host_crystal": {"lattice": "relaxed in r²SCAN", "primitive_cell_Å": ["0.0000 2.7221 -2.7221", "-2.7221 -2.7221 0.0000", "0.0000 2.7221 2.7221"], "atoms_Å": ["Si -2.0415 0.6805 -2.0416", "Si -0.6805 2.0416 2.0416"], "static_permittivity_in_r2SCAN_xx_yy_zz": [11.7, 11.7, 11.7], "supercells": {"small": {"atoms": 64, "nearest_image_Å": 10.9}, "main": {"atoms": 216, "nearest_image_Å": 16.3, "matrix": [[-3, -6, -3], [-3, 0, 3], [-3, 0, -3]], "k_point": [0.23, -0.23, -0.25]}, "large": {"atoms": 512, "nearest_image_Å": 21.8}}}, "notes_on_the_results": {"notes_with_values_in_HSE06_unless_they_name_another_method": ["Zn_Si–Zn_Si(0) has another spin within 0.1 eV, so its spin is undecided.", "Zn_Si(+1) has another spin within 0.1 eV, so its spin is undecided."]}, "run_times": ["search of many r²SCAN relaxations, four at a time, in the small cell, 13 runs (64 atoms): 192 to 1,156 s each on 16 vCPUs (AMD EPYC, Intel Xeon).", "r²SCAN relaxation, in the main cell, 20 runs: 70 to 259 s each on 8 vCPUs (AMD EPYC).", "HSE06 band edges, in the primitive cell (2 atoms): 7 s on 32 vCPUs (AMD EPYC).", "r²SCAN band edges, in the primitive cell, 2 runs (2 atoms): 6 to 14 s each on 32 vCPUs (AMD EPYC).", "HSE06 relaxation, in the main cell, 8 runs: 7 to 234 s each on one H100.", "r²SCAN single point, in the main cell on 2×2×2 k-points, 13 runs: 87 to 252 s each on 16 vCPUs (AMD EPYC).", "r²SCAN single point, in the main cell, 6 runs: 42 to 109 s each on 8 vCPUs (AMD EPYC).", "r²SCAN relaxation, in the large cell: 113 s on 32 vCPUs (AMD EPYC).", "r²SCAN relaxation, in the large cell, 4 runs: 9 to 15 s each on one H100."]}